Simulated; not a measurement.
{"material": "amorphous Al₀.₇Si₀.₃O₁.₆₅ on InP", "family": "amorphous insulators on silicon, germanium and other cubic channels", "design": {"channel": "InP", "host": "Al", "guest": "Si", "share": 0.3, "nitrogen": 0}, "what": "one cell of amorphous Al₀.₇Si₀.₃O₁.₆₅", "formula": "Al32O76Si14", "method": "Quenched from the melt with the learned potential PET-MAD, which also gave the vibrations, and relaxed with its cell in r²SCAN (our DFT code). The gap with vibrations is from one snapshot, so its difference from the gap at rest is noisy. A gap is at Γ. It passes over one filled level for every 20 anions, and up to as many empty ones that are spread over fewer than ten atoms. Our DFT code is version 0.2.0, and VASP is version 6.6.1, in our patched build r10. PET-MAD gives forces in two ways, as the gradient of its energy and by a quicker direct prediction, which needn't agree with it. This cell was quenched with the gradient, and the glasses in the method's own check against measurements with the direct forces. The optical permittivity is from r²SCAN in VASP.", "check_against_measurements": {"summary": "This method failed its check, against internal photoemission from one group on 12 channels and photoemission from seven groups on silicon. Between channels, a change in the insulator's conduction edge over the channel's valence edge was 0.68 eV off (root mean square), where 0.5 was allowed and predicting no change gives 0.70. A change of insulator was 0.69 eV off for electrons, against 0.64, and 0.87 for holes, against 0.92. Without silica, both were about twice as far off as predicting no change. Against internal photoemission, the conduction edges of insulators other than silica lay 0.5 eV too low on silicon, on average, and 0.5 eV too high on germanium. Barriers for holes were 0.7 eV too high on average, and Al₂O₃'s and HfO₂'s on silicon 0.9 to 2.3 eV too high. Nine of the alloy channels weren't compared, SiGe among them. The channel's gap, which the barrier for electrons subtracts, is unchecked, as are the density, the permittivity and the bonds.", "properties": {}}, "caveats": ["By our own rule, a cell is partly crystallised if its cations' strongest Bragg peak is over half a perfect crystal's. Glassy ones have 0.15 to 0.4 of it, and some lie between.", "The hybrid's gaps of these glasses can miss those of real films by about 2 eV either way. Silica's is 9.9 eV against a measured 8.9 (Afanas'ev and Stesmans, 2000)."], "quench_ps": 14.1, "partly_crystallised": false, "density_g_cm3": 2.536, "optical_permittivity_zz": 2.393, "gap_ev": {"r2scan": 4.45, "hse06": 5.548, "dielectric_dependent_pbe0": 7.998, "dielectric_dependent_pbe0_with_vibrations": 7.659}, "cations": {"Al": {"anions_around": 4.156, "median_bond_angstrom": 1.778}, "Si": {"anions_around": 4.0, "median_bond_angstrom": 1.618}}, "largest_force_left_ev_angstrom": 0.02, "structure_from_learned_potential": {"lattice_angstrom": [[11.776, 0.0, 0.0], [0.0, 11.776, 0.0], [0.0, 0.0, 11.776]], "sites_fractional": [["O", 0.2786, 0.4544, 0.1216], ["O", 0.2098, 0.3904, 0.5677], ["O", 0.404, 0.4753, 0.4491], ["O", 0.623, 0.4394, 0.3072], ["Al", 0.553, 0.4891, 0.4339], ["O", 0.4858, 0.6961, 0.9881], ["Al", 0.1979, 0.2407, 0.6118], ["O", 0.7769, 0.0879, 0.8501], ["Al", 0.3683, 0.22, 0.7973], ["O", 0.5667, 0.8395, 0.5008], ["O", 0.6638, 0.7916, 0.3014], ["O", 0.5753, 0.5259, 0.8071], ["Al", 0.8331, 0.7815, 0.8761], ["O", 0.2602, 0.8724, 0.0662], ["Al", 0.3591, 0.656, 0.9356], ["O", 0.2472, 0.0661, 0.9348], ["Al", 0.576, 0.3296, 0.2124], ["Al", 0.3685, 0.3948, 0.5789], ["Al", 0.1605, 0.0604, 0.8112], ["Al", 0.4289, 0.8732, 0.5357], ["Si", 0.6148, 0.7276, 0.0143], ["O", 0.0197, 0.3844, 0.4453], ["Si", 0.9545, 0.3357, 0.7246], ["Al", 0.0646, 0.0815, 0.4172], ["O", 0.9945, 0.0308, 0.1184], ["Al", 0.3221, 0.1217, 0.4663], ["Si", 0.8123, 0.3011, 0.1172], ["O", 0.1552, 0.5708, 0.4584], ["Al", 0.8626, 0.6275, 0.4489], ["O", 0.9876, 0.4676, 0.7473], ["O", 0.9393, 0.2688, 0.1369], ["Al", 0.2093, 0.2495, 0.2723], ["O", 0.7027, 0.7261, 0.9073], ["O", 0.3107, 0.7121, 0.802], ["O", 0.4186, 0.887, 0.6825], ["O", 0.2276, 0.1863, 0.7477], ["Si", 0.908, 0.5764, 0.7167], ["Al", 0.3771, 0.625, 0.4043], ["O", 0.3724, 0.9895, 0.471], ["O", 0.5354, 0.6372, 0.4053], ["O", 0.0998, 0.582, 0.2042], ["O", 0.3508, 0.2416, 0.5493], ["Si", 0.6951, 0.4688, 0.8164], ["Al", 0.184, 0.8024, 0.7759], ["O", 0.023, 0.071, 0.8579], ["O", 0.7752, 0.5209, 0.7033], ["O", 0.5003, 0.3698, 0.0998], ["O", 0.0823, 0.1709, 0.3003], ["O", 0.3793, 0.0876, 0.0976], ["O", 0.3138, 0.6245, 0.2716], ["O", 0.0613, 0.7802, 0.1153], ["Al", 0.2797, 0.1759, 0.0271], ["Si", 0.2327, 0.5723, 0.1737], ["O", 0.7488, 0.2629, 0.0072], ["O", 0.9355, 0.137, 0.4759], ["O", 0.162, 0.7132, 0.6489], ["O", 0.7137, 0.1397, 0.41], ["O", 0.6006, 0.4226, 0.5549], ["O", 0.911, 0.6804, 0.7993], ["Si", 0.4741, 0.9658, 0.78], ["Si", 0.6762, 0.136, 0.2814], ["Al", 0.3798, 0.4062, 0.0252], ["Si", 0.1697, 0.7788, 0.0318], ["O", 0.7983, 0.4774, 0.4469], ["Si", 0.7813, 0.557, 0.0497], ["O", 0.1204, 0.7816, 0.906], ["Al", 0.4396, 0.4801, 0.7807], ["O", 0.3729, 0.5389, 0.6601], ["O", 0.3218, 0.1588, 0.3164], ["O", 0.7071, 0.0266, 0.2116], ["O", 0.9132, 0.2786, 0.8362], ["O", 0.8426, 0.9237, 0.437], ["O", 0.89, 0.8807, 0.9812], ["O", 0.8335, 0.9035, 0.7803], ["O", 0.7729, 0.4947, 0.9271], ["O", 0.3454, 0.2792, 0.9432], ["Al", 0.3469, 0.9698, 0.003], ["Al", 0.0773, 0.6696, 0.5352], ["Al", 0.7702, 0.4883, 0.2973], ["Al", 0.9047, 0.9996, 0.8864], ["O", 0.4371, 0.9196, 0.9032], ["O", 0.9154, 0.8193, 0.2453], ["O", 0.1823, 0.9394, 0.7349], ["Al", 0.619, 0.9003, 0.213], ["Si", 0.6293, 0.7484, 0.424], ["O", 0.2458, 0.6578, 0.0483], ["Al", 0.0382, 0.1618, 0.1558], ["O", 0.0569, 0.9412, 0.3812], ["O", 0.4507, 0.1019, 0.7769], ["Al", 0.974, 0.6637, 0.1905], ["O", 0.6279, 0.845, 0.0784], ["O", 0.1721, 0.1334, 0.506], ["O", 0.5431, 0.1876, 0.2646], ["Al", 0.9582, 0.2761, 0.5185], ["Si", 0.148, 0.4337, 0.447], ["O", 0.7933, 0.4426, 0.1455], ["Al", 0.7431, 0.4269, 0.578], ["O", 0.666, 0.6161, 0.0911], ["O", 0.3547, 0.7292, 0.5164], ["Si", 0.7352, 0.998, 0.7454], ["O", 0.9447, 0.6047, 0.5851], ["O", 0.6919, 0.3349, 0.7901], ["O", 0.4897, 0.9545, 0.2547], ["O", 0.3725, 0.507, 0.9116], ["Al", 0.4286, 0.082, 0.239], ["O", 0.7596, 0.0577, 0.6281], ["O", 0.7253, 0.2602, 0.2211], ["O", 0.9811, 0.7402, 0.4387], ["Al", 0.804, 0.0546, 0.4897], ["O", 0.7364, 0.6896, 0.4866], ["O", 0.6123, 0.9504, 0.767], ["Al", 0.7752, 0.2382, 0.8664], ["Al", 0.9572, 0.8922, 0.1164], ["O", 0.1785, 0.2221, 0.1238], ["O", 0.4099, 0.3456, 0.7266], ["O", 0.8735, 0.5984, 0.2961], ["Si", 0.946, 0.8622, 0.3753], ["O", 0.855, 0.3303, 0.6161], ["O", 0.893, 0.6308, 0.0666], ["O", 0.0452, 0.2659, 0.6462], ["O", 0.2122, 0.3779, 0.3407], ["Al", 0.3143, 0.6742, 0.6529]]}, "structure_after_r2scan": {"lattice_angstrom": [[11.841, -0.109, -0.173], [-0.109, 11.63, -0.072], [-0.173, -0.072, 11.761]], "sites_fractional": [["O", 0.2796, 0.4517, 0.1191], ["O", 0.2073, 0.396, 0.5684], ["O", 0.4034, 0.4778, 0.4512], ["O", 0.6228, 0.4423, 0.308], ["Al", 0.5518, 0.4894, 0.4342], ["O", 0.4865, 0.7011, 0.9945], ["Al", 0.1962, 0.2443, 0.611], ["O", 0.7749, 0.0824, 0.8503], ["Al", 0.366, 0.2225, 0.7935], ["O", 0.5742, 0.8418, 0.5032], ["O", 0.6613, 0.7929, 0.3018], ["O", 0.5795, 0.5244, 0.8079], ["Al", 0.8288, 0.7758, 0.8744], ["O", 0.2647, 0.8719, 0.066], ["Al", 0.3575, 0.6599, 0.9438], ["O", 0.2421, 0.0655, 0.935], ["Al", 0.5775, 0.3313, 0.2112], ["Al", 0.3651, 0.4045, 0.5814], ["Al", 0.1577, 0.0599, 0.8079], ["Al", 0.4357, 0.8735, 0.529], ["Si", 0.618, 0.7274, 0.0152], ["O", 0.0183, 0.3808, 0.4419], ["Si", 0.9544, 0.3308, 0.7272], ["Al", 0.0629, 0.0829, 0.4149], ["O", 0.99, 0.0303, 0.111], ["Al", 0.3235, 0.1262, 0.4683], ["Si", 0.8104, 0.2993, 0.1188], ["O", 0.1496, 0.5735, 0.454], ["Al", 0.8657, 0.6254, 0.4521], ["O", 0.9881, 0.4647, 0.7524], ["O", 0.9376, 0.2698, 0.1385], ["Al", 0.2097, 0.2492, 0.2718], ["O", 0.6987, 0.7222, 0.9054], ["O", 0.3087, 0.7184, 0.814], ["O", 0.4153, 0.8645, 0.6798], ["O", 0.224, 0.1885, 0.747], ["Si", 0.9103, 0.5732, 0.7185], ["Al", 0.3778, 0.6264, 0.4046], ["O", 0.386, 0.9989, 0.4773], ["O", 0.5351, 0.6384, 0.4058], ["O", 0.1, 0.5755, 0.201], ["O", 0.3479, 0.2489, 0.5519], ["Si", 0.6965, 0.4647, 0.8144], ["Al", 0.1815, 0.8001, 0.7812], ["O", 0.0195, 0.064, 0.846], ["O", 0.777, 0.5165, 0.7031], ["O", 0.5013, 0.3705, 0.0978], ["O", 0.0827, 0.1696, 0.2975], ["O", 0.378, 0.0933, 0.0974], ["O", 0.3139, 0.6247, 0.271], ["O", 0.0653, 0.781, 0.12], ["Al", 0.2765, 0.1791, 0.0262], ["Si", 0.2317, 0.5692, 0.1724], ["O", 0.7457, 0.2565, 0.0081], ["O", 0.9358, 0.1353, 0.4738], ["O", 0.1721, 0.7182, 0.6486], ["O", 0.7136, 0.1433, 0.416], ["O", 0.602, 0.4201, 0.5524], ["O", 0.9115, 0.678, 0.8027], ["Si", 0.4667, 0.9618, 0.7759], ["Si", 0.6759, 0.1392, 0.2861], ["Al", 0.3808, 0.4082, 0.0234], ["Si", 0.169, 0.7789, 0.0341], ["O", 0.8021, 0.4724, 0.4488], ["Si", 0.7813, 0.5549, 0.0506], ["O", 0.1152, 0.7826, 0.9084], ["Al", 0.4398, 0.4911, 0.7828], ["O", 0.3794, 0.5569, 0.6624], ["O", 0.3225, 0.1593, 0.3172], ["O", 0.7081, 0.0297, 0.2161], ["O", 0.9125, 0.2737, 0.8379], ["O", 0.8426, 0.922, 0.4328], ["O", 0.8902, 0.875, 0.9784], ["O", 0.8242, 0.8961, 0.7782], ["O", 0.7747, 0.4905, 0.9277], ["O", 0.3444, 0.2791, 0.9405], ["Al", 0.3455, 0.973, 0.0011], ["Al", 0.0817, 0.6715, 0.5382], ["Al", 0.7715, 0.485, 0.2995], ["Al", 0.9027, 0.995, 0.885], ["O", 0.4355, 0.9242, 0.9019], ["O", 0.9159, 0.8144, 0.2436], ["O", 0.188, 0.9374, 0.7362], ["Al", 0.6198, 0.9019, 0.2122], ["Si", 0.632, 0.7486, 0.4242], ["O", 0.2432, 0.6567, 0.0501], ["Al", 0.0361, 0.1626, 0.1529], ["O", 0.0567, 0.9409, 0.3785], ["O", 0.4371, 0.097, 0.7637], ["Al", 0.9768, 0.6594, 0.1938], ["O", 0.6394, 0.8475, 0.078], ["O", 0.1737, 0.1331, 0.5047], ["O", 0.5442, 0.1903, 0.2662], ["Al", 0.9552, 0.2767, 0.5183], ["Si", 0.145, 0.4351, 0.4452], ["O", 0.7904, 0.4416, 0.1461], ["Al", 0.7436, 0.4217, 0.5764], ["O", 0.6679, 0.6146, 0.0897], ["O", 0.3566, 0.7355, 0.5092], ["Si", 0.7301, 0.9932, 0.7425], ["O", 0.9492, 0.6039, 0.5892], ["O", 0.6913, 0.3288, 0.7881], ["O", 0.4902, 0.9554, 0.2489], ["O", 0.3754, 0.5115, 0.9141], ["Al", 0.428, 0.0836, 0.2396], ["O", 0.7606, 0.052, 0.6271], ["O", 0.7269, 0.2627, 0.2252], ["O", 0.981, 0.7415, 0.4438], ["Al", 0.8048, 0.0524, 0.4898], ["O", 0.7393, 0.687, 0.4841], ["O", 0.6034, 0.9528, 0.7583], ["Al", 0.7746, 0.2344, 0.8674], ["Al", 0.9572, 0.8876, 0.1152], ["O", 0.1762, 0.2224, 0.122], ["O", 0.4051, 0.3543, 0.729], ["O", 0.8778, 0.5941, 0.2994], ["Si", 0.9455, 0.8603, 0.3747], ["O", 0.8539, 0.3252, 0.6168], ["O", 0.8936, 0.6297, 0.0689], ["O", 0.0445, 0.2664, 0.6464], ["O", 0.2102, 0.3794, 0.3408], ["Al", 0.3329, 0.7031, 0.6595]]}, "run_times": ["r²SCAN and HSE06 on the channel's crystal in our DFT code (8 atoms): 28 s on 16 vCPUs (AMD EPYC).", "melt and quench of the insulator on the channel with PET-MAD, 10 runs (267 atoms): 795 to 1,652 s each on 16 vCPUs (AMD EPYC, Intel Xeon).", "r²SCAN relaxation of the stack in our DFT code, 10 runs (267 atoms): 190 to 432 s each on 16 vCPUs (AMD EPYC, Intel Xeon).", "melt, quench and vibrations of the glass with PET-MAD, on its energy's gradient, 6 runs (122 atoms): 3,114 to 6,176 s each on 4 vCPUs (AMD EPYC, Intel Xeon).", "r²SCAN relaxation of the glass in our DFT code, 6 runs (122 atoms): 150 to 490 s each on 16 vCPUs (AMD EPYC, Intel Xeon).", "levels of the glass in our DFT code, once with HSE06 and twice with dielectric-dependent PBE0, 6 runs (122 atoms): 171 to 415 s each on 16 vCPUs (AMD EPYC, Intel Xeon)."]}